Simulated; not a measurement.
{"formula": "BiF3", "space_group": "Pnma", "property": "spontaneous polarisation and its reversal", "method": {"name": "the symmetry of the structure as r²SCAN relaxed it, within 0.03 Å", "program": "dft", "known_error": "A shallow polar well can be lost in this method, as that of SbSI, a real ferroelectric, was in our tests."}, "notes": ["The values leave out spin–orbit coupling.", "The remaining notes are on the crystal's structure and ground state.", "A crystal with this formula and space group has been made, but this one began from another, predicted structure, and needn't have the same arrangement of atoms.", "Without spin–orbit coupling, the gap in r²SCAN of a compound of Pb, Bi or Po can be far wider than the real one, as it is in PbTe and Bi₂Te₃.", "With spin–orbit coupling a gap in r²SCAN is usually too narrow, so it needn't be nearer the real one than the gap without."], "structure": {"cell": {"a": 6.552, "b": 7.051, "c": 4.814}, "sites": [["Bi", "4c", 0.1369, 0.25, 0.0356], ["F", "4c", 0.4634, 0.25, 0.8759], ["F", "8d", 0.164, 0.5594, 0.8593]], "relaxed_in": "r²SCAN", "starting_structure": "a guess, made by putting other elements into a known structure and scaling its cell"}, "values": {"spontaneous_polarisation_μC_per_cm2": 0}, "ground_state": {"method": "r²SCAN", "program": "dft", "energy_above_hull_meV_per_atom": 0, "magnetic_order": "none"}, "notes_on_the_results": {"notes": ["The polar starting structure relaxes into one that isn't polar, and so has nothing to reverse.", "The remaining notes are on the crystal's structure and ground state.", "The crystal's relaxation began in space group Pna2_1 with 16 atoms in the primitive cell, and ended within 0.03 Å of the higher symmetry of space group Pnma."]}}